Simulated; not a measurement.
{"formula": "Rh2Ge3Se3", "space_group": "R-3", "property": "point defect", "of": {"defect": "Cl on Se's site", "site": ["Se", "18f", 0.0242, 0.1866, 0.3338]}, "method": {"name": "HSE06 supercell at one k-point, with the atoms held where r²SCAN left them after a search in PBEsol, and corrected for its size", "program": "VASP 6.6.1, with our DFT code for the band gap and the permittivities, and pydefect 0.10.1 for the correction"}, "notes": ["Only the nearest neighbours are listed, so longer bonds may be left out.", "A shallow level's depth isn't the hybrid's own, since the model takes its mass and permittivity from the study in r²SCAN."], "caution": "Some of these results are doubtful; see the notes after them.", "structure": {"cell": {"a": 12.125, "c": 14.93}, "sites": [["Rh", "6c", 0, 0, 0.2469], ["Rh", "18f", 0.0011, 0.4973, 0.2491], ["Ge", "18f", 0.0106, 0.174, 0.8391], ["Ge", "18f", 0.0587, 0.6036, 0.106], ["Se", "18f", 0.0242, 0.1866, 0.3338], ["Se", "18f", 0.0509, 0.597, 0.5966]], "relaxed_in": "r²SCAN", "starting_structure": "a calculated one from the Materials Project"}, "values": {"host_band_gap_eV": 0.97, "stable_charges": [1, 0], "transition_levels": [{"charges": "+1/0", "above_valence_band_eV": 0.93, "below_conduction_band_eV": 0.04, "kind": "shallow donor"}]}, "ground_state": {"method": "r²SCAN", "program": "our DFT code", "energy_above_hull_meV_per_atom": 0, "magnetic_order": "none"}, "notes_on_the_results": {"notes": ["Charges from +1 to −1 were calculated, in a supercell of 64 atoms whose images lie 12.1 Å apart. There, at one mean-value k-point, away from Γ, VASP relaxed eleven defect structures with PBEsol, and then, with r²SCAN, the best at each charge that the defect held. A relaxation stops, often at its first step in the second functional, once it is predicted to gain under 4 meV more in the first or 8 meV in the second, and that gain is counted. One that runs out of steps may have up to 50 meV left. The size correction (after Kumagai and Oba) uses a static permittivity of 22. Of two sites it is on the one that is lowest at a charge of +1, by 0.01 eV in PBEsol. Its other charges were started only there, and on another site its levels may differ.", "VASP then ran HSE06 on two of the defect's structures and on the perfect cell, with the atoms held. Those are the states that were stable in r²SCAN or might become so, and the hybrid hasn't tested any other charge. The valence-band top is the perfect cell's highest level, moved by r²SCAN's step from its k-point to the true top, and the gap of 1.0 eV is HSE06's by our DFT code.", "As the Fermi level rises through the gap, the defect's charge goes from +1 to 0. (+1/0) is shallow: no deeper state of its electron was found, and a hydrogen-like model with a calculated band mass of 1.3 free-electron masses binds it by roughly 0.038 eV. No negative state was found to be stable in the gap.", "Counting from the valence-band top, the study from r²SCAN's energies, in the same gap, has (+1/0) shallow, about 0.038 eV from the conduction-band bottom by a hydrogen-like model.", "At a charge of +1, it has 2 Rh at 2.48 to 2.53 Å and 1 Ge at 2.55 Å, where Se had 2 Rh at 2.50 to 2.55 Å and 2 Ge at 2.52 to 2.68 Å (of which 1 Ge is now 3.14 Å away).", "In HSE06 some of the charge is in a band at a charge of 0, so that state is left out.", "This method can miss carriers that trap themselves on low-spin Co in its oxides, so it may miss one on Rh here, and a shallow level may in truth be deep. At a charge of −1 the extra electrons spread widely from each of the search's usual starting structures that settled in PBEsol, whose conduction band lies too low. So four distorted starting structures were relaxed again at a k-point where that band lies 0.09 eV higher. None gave a settled structure with those electrons localised in the gap. A DX centre isn't ruled out.", "These further numbers aren't settled. A state at a charge of 0 isn't counted, since some of the charge is in a band. If it is counted, then by HSE06's own states, at +1 and 0, (+1/0) lies 0.17 eV below the conduction-band bottom. The energy of so spread an electron depends on the cell. At its one k-point, the perfect crystal's lowest empty level lies 0.15 eV above the conduction-band bottom, and the electron gains up to 0.10 eV by exchange with itself.", "The remaining notes are on the crystal's structure and ground state.", "At its size, the gap in r²SCAN is typically 20 to 40% too narrow, by our tests, and can be under half the real one."], "on_the_method": {"known_error": "Twenty donors' levels were 0.13 eV from measured ones on average, but the eight deeper than 0.1 eV were 0.3 off and the worst 1.2."}}, "run_times": {"this_property": ["Our DFT code, r²SCAN single point (32 atoms, 3×3×3 k-mesh): 26 s on 4 vCPUs (AMD EPYC).", "Our DFT code, HSE06 single point with band energies (32 atoms, 32 k-points, bands at 1 k-point): 5.1 min on 32 vCPUs (AMD EPYC).", "Our DFT code, HSE06 single point (32 atoms, 32 k-points): 3.8 min on 32 vCPUs (AMD EPYC).", "Our DFT code, r²SCAN single point with band energies (32 atoms, 32 k-points, bands at 4 k-points): 14 s on 16 vCPUs (AMD EPYC).", "Our DFT code, r²SCAN DFPT Γ-point phonons, permittivity and Born charges with their ground state (32 atoms, 54 k-points, further k-points of its own for the field's response): 10 min on 16 vCPUs (AMD EPYC).", "pydefect, finite-size charge corrections, 11 runs: 2 to 4 s each on 4 vCPUs (AMD EPYC), summing to 27 s.", "Its runs, timed or not, include those on the perfect crystal, and the semilocal search for the defect's structures."]}}